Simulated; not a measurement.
{"formula": "Hf3SiC", "space_group": "Cmcm", "property": "plasma frequency and Fermi velocity", "method": {"name": "r²SCAN", "program": "The DFT code and BoltzTraP2 26.3.1", "known_error": "In our tests on 28 metals, its plasma frequencies missed the measured ones by 13% in the median and were mostly too high, most of all in the magnets Fe and FeSn, at 1.7 and 2.6 times the measured."}, "notes": ["BoltzTraP2 interpolated the bands from 238 irreducible k-points. The sums over the Fermi surface are at 300 K, without spin–orbit coupling. The plasma frequency is Drude's, unscreened. All electrons are taken to have one mean free path λ, which isn't calculated. Correlations that make electrons heavier are left out."], "structure": {"cell": {"a": 3.426, "b": 11.041, "c": 8.672}, "sites": [["Hf", "4c", 0, 0.0568, 0.25], ["Hf", "8f", 0, 0.3684, 0.0514], ["Si", "4c", 0, 0.7485, 0.25], ["C", "4a", 0, 0, 0]], "relaxed_in": "r²SCAN", "starting_structure": "a calculated one from the Alexandria database"}, "values": {"plasma_frequency_eV": 4.04, "rms_fermi_velocity_1e5_m_per_s": 4.66, "resistivity_times_mean_free_path_1e-16_ohm_m2": 14.7, "lowest_plasma_frequency_eV": 3.21, "highest_plasma_frequency_eV": 5.28, "resistivity_times_mean_free_path_along_best_axis_1e-16_ohm_m2": 8.75, "resistivity_times_mean_free_path_along_worst_axis_1e-16_ohm_m2": 23.1}, "ground_state": {"method": "r²SCAN", "program": "dft", "energy_above_hull_meV_per_atom": 40, "magnetic_order": "none"}, "notes_on_the_results": {"notes": ["The plasma frequency is 5.28 eV along a, 3.29 along c and 3.21 along b, with a root mean square of 4.04.", "The resistivity times λ is 8.75 × 10⁻¹⁶ Ω m² along a, 21.8 along c and 23.1 along b, with a harmonic mean of 14.7."]}, "run_times": {"this_property": ["r²SCAN single point with band energies, 3 runs (10 atoms, 288 k-points): from 10 s (bands at 88 k-points) to 15 s (bands at 320 k-points) on 16 vCPUs (AMD EPYC), summing to 39 s.", "BoltzTraP2, band interpolation and Boltzmann transport, 2 runs (10 atoms, 6 bands): 4 s (88 irreducible k-points) and 4 s (238 irreducible k-points) on 4 vCPUs (Intel Xeon).", "Together these used 11 vCPU-minutes."]}}